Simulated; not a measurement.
{"series": "a molecule that passivates one dangling bond and frees an H atom (at H171, a dangling bond on Si, backed by two C and one O) in a stack of SiO₂ on 3C-SiC(001), by the molecule", "what_changes": "the molecule", "about": "These values are gathered from the members' own records, and the series may have further members that aren't given here. A pair of members is compared in the methods that have both. The methods disagree on it if two put it in opposite orders, each by more than any stated margin, and it's otherwise too close to tell if one is within that margin. Signs are counted likewise. A percentage is null where the mean size is within the margin. Agreement between methods doesn't show that they're right.", "quantities": [{"quantity": "the barrier from the start, in eV", "methods_and_checks": ["Plane-wave PAW DFT, with waves that fade out about a cutoff of 510 eV and end at 561, the one k-point (¼, ¼, ¼) and 0.01 eV of Gaussian smearing. A learned potential proposed each route, and r²SCAN and HSE06 each relaxed its ends and its elastic band, unless a member's note says otherwise. The other hybrids are single points on HSE06's path, and the other functionals on r²SCAN's. Each member has its own lowest route, so the partner atoms can differ, as well as what the series changes. A route has a start and an end. Each is this route's own local minimum, with the reactants or the products side by side, and their lowest form can lie well under it. A site alone was relaxed once from the clean stack's structure, with no search for lower forms. Against 10 measured activation energies of H₂'s reaction with dangling bonds and of the H's loss, with zero-point terms, HSE06 was 0.35 eV off on average (16% of their size). That missed our marks, but beat predicting no change between like cases. The others' mean misses were: HISS 0.36 eV (17%), r²SCAN 0.39 eV (18%). At the Si and Ge of a channel, its barriers counted from H₂ in the gas were on average 0.33 eV too low (21%), and its energies to free an H atom 0.48 eV too high (18%). Some of the measured barriers count from H₂ dissolved in the oxide, which could move that first error by 0.1 eV (6%) either way. Those are all in Si, SiGe, SiC or SiO₂, and no other material's, passivant's or step's energy was checked."], "members": [{"member": "HF", "note": "In HSE06 and r²SCAN the H that is given off ends bonded to O226, and not as a free atom.", "HSE06": 1.57, "HISS": 1.6, "LC-ωPBE": 1.56, "r²SCAN": 1.51, "r²SCAN+rVV10": 1.49, "RPBE": 1.72}, {"member": "H₂", "note": "In HSE06 an atom over 5 Å away moves by over 0.4 Å between the ends, so the energies may include a change in the stack itself. In r²SCAN another route's start, with the reactants placed otherwise, lies 0.76 eV under this one's, so the barrier from there is that much higher. In r²SCAN another route's end, with the products placed otherwise, lies 0.32 eV under this one's, so the barrier from there is that much higher.", "HSE06": 0.69, "HISS": 0.68, "LC-ωPBE": 0.69, "r²SCAN": 0.71, "r²SCAN+rVV10": 0.72, "RPBE": 0.87}, {"member": "H₂O", "note": "In HSE06 and r²SCAN the step between the relaxed ends differs from its name, as Si160–O271 also forms. In HSE06 and r²SCAN the top still has the end's bonds unstretched. They change between other images, where a top of their own wasn't climbed, and could be higher. In r²SCAN the path passes a well of at least 0.58 eV, so it is more than one step, and only one of its tops was climbed. In r²SCAN another route's end, with the products placed otherwise, lies 0.68 eV under this one's, so the barrier from there is that much higher.", "HSE06": 2.45, "HISS": 2.59, "LC-ωPBE": 2.59, "r²SCAN": 2.35, "r²SCAN+rVV10": 2.33, "RPBE": 2.56}], "agreement": {"margin": 0.05, "all methods": {"on_each_member's_sign": {"agree": 3, "disagree": 0}, "on_each_pair's_order": {"agree": 3, "disagree": 0}}, "HISS against HSE06": {"on_each_member's_sign": {"agree": 3, "disagree": 0}, "on_each_pair's_order": {"agree": 3, "disagree": 0}, "mean_difference": 0.0533, "mean_absolute_difference_as_percent_of_the_mean_size": 3.8, "mean_absolute_difference_in_changes_between_members_as_percent_of_their_mean_size": 8.5}, "LC-ωPBE against HSE06": {"on_each_member's_sign": {"agree": 3, "disagree": 0}, "on_each_pair's_order": {"agree": 3, "disagree": 0}, "mean_difference": 0.0433, "mean_absolute_difference_as_percent_of_the_mean_size": 3.2, "mean_absolute_difference_in_changes_between_members_as_percent_of_their_mean_size": 8.5}, "r²SCAN against HSE06": {"on_each_member's_sign": {"agree": 3, "disagree": 0}, "on_each_pair's_order": {"agree": 3, "disagree": 0}, "mean_difference": -0.0467, "mean_absolute_difference_as_percent_of_the_mean_size": 3.8, "mean_absolute_difference_in_changes_between_members_as_percent_of_their_mean_size": 6.8}, "r²SCAN+rVV10 against HSE06": {"on_each_member's_sign": {"agree": 3, "disagree": 0}, "on_each_pair's_order": {"agree": 3, "disagree": 0}, "mean_difference": -0.0567, "mean_absolute_difference_as_percent_of_the_mean_size": 4.9, "mean_absolute_difference_in_changes_between_members_as_percent_of_their_mean_size": 8.5}, "RPBE against HSE06": {"on_each_member's_sign": {"agree": 3, "disagree": 0}, "on_each_pair's_order": {"agree": 3, "disagree": 0}, "mean_difference": 0.147, "mean_absolute_difference_as_percent_of_the_mean_size": 9.3, "mean_absolute_difference_in_changes_between_members_as_percent_of_their_mean_size": 4.0}}}, {"quantity": "the top's height over the separated reactants, with the site neutral, any molecule in the gas and any carrier at the band edge of 3C-SiC, in eV", "methods_and_checks": ["Plane-wave PAW DFT, with waves that fade out about a cutoff of 510 eV and end at 561, the one k-point (¼, ¼, ¼) and 0.01 eV of Gaussian smearing. A learned potential proposed each route, and r²SCAN and HSE06 each relaxed its ends and its elastic band, unless a member's note says otherwise. The other hybrids are single points on HSE06's path, and the other functionals on r²SCAN's. Each member has its own lowest route, so the partner atoms can differ, as well as what the series changes. A route has a start and an end. Each is this route's own local minimum, with the reactants or the products side by side, and their lowest form can lie well under it. A site alone was relaxed once from the clean stack's structure, with no search for lower forms. Against 10 measured activation energies of H₂'s reaction with dangling bonds and of the H's loss, with zero-point terms, HSE06 was 0.35 eV off on average (16% of their size). That missed our marks, but beat predicting no change between like cases. The others' mean misses were: HISS 0.36 eV (17%), r²SCAN 0.39 eV (18%). At the Si and Ge of a channel, its barriers counted from H₂ in the gas were on average 0.33 eV too low (21%), and its energies to free an H atom 0.48 eV too high (18%). Some of the measured barriers count from H₂ dissolved in the oxide, which could move that first error by 0.1 eV (6%) either way. Those are all in Si, SiGe, SiC or SiO₂, and no other material's, passivant's or step's energy was checked."], "members": [{"member": "HF", "note": "In HSE06 and r²SCAN the H that is given off ends bonded to O226, and not as a free atom.", "HSE06": 1.42, "HISS": 1.41, "LC-ωPBE": 1.41, "r²SCAN": 1.17, "r²SCAN+rVV10": 0.99, "RPBE": 1.86}, {"member": "H₂", "note": "In HSE06 an atom over 5 Å away moves by over 0.4 Å between the ends, so the energies may include a change in the stack itself. In r²SCAN another route's start, with the reactants placed otherwise, lies 0.76 eV under this one's, so the barrier from there is that much higher. In r²SCAN another route's end, with the products placed otherwise, lies 0.32 eV under this one's, so the barrier from there is that much higher.", "HSE06": 1.54, "HISS": 1.54, "LC-ωPBE": 1.58, "r²SCAN": 1.51, "r²SCAN+rVV10": 1.4, "RPBE": 1.88}, {"member": "H₂O", "note": "In HSE06 and r²SCAN the step between the relaxed ends differs from its name, as Si160–O271 also forms. In HSE06 and r²SCAN the top still has the end's bonds unstretched. They change between other images, where a top of their own wasn't climbed, and could be higher. In r²SCAN the path passes a well of at least 0.58 eV, so it is more than one step, and only one of its tops was climbed. In r²SCAN another route's end, with the products placed otherwise, lies 0.68 eV under this one's, so the barrier from there is that much higher.", "HSE06": 2.37, "HISS": 2.44, "LC-ωPBE": 2.49, "r²SCAN": 2.03, "r²SCAN+rVV10": 1.78, "RPBE": 2.87}], "agreement": {"margin": 0.05, "all methods": {"on_each_member's_sign": {"agree": 3, "disagree": 0}, "on_each_pair's_order": {"agree": 2, "disagree": 0, "too_close_to_tell": 1}}, "HISS against HSE06": {"on_each_member's_sign": {"agree": 3, "disagree": 0}, "on_each_pair's_order": {"agree": 3, "disagree": 0}, "mean_difference": 0.02, "mean_absolute_difference_as_percent_of_the_mean_size": 1.5, "mean_absolute_difference_in_changes_between_members_as_percent_of_their_mean_size": 8.4}, "LC-ωPBE against HSE06": {"on_each_member's_sign": {"agree": 3, "disagree": 0}, "on_each_pair's_order": {"agree": 3, "disagree": 0}, "mean_difference": 0.05, "mean_absolute_difference_as_percent_of_the_mean_size": 3.2, "mean_absolute_difference_in_changes_between_members_as_percent_of_their_mean_size": 13.7}, "r²SCAN against HSE06": {"on_each_member's_sign": {"agree": 3, "disagree": 0}, "on_each_pair's_order": {"agree": 3, "disagree": 0}, "mean_difference": -0.207, "mean_absolute_difference_as_percent_of_the_mean_size": 11.6, "mean_absolute_difference_in_changes_between_members_as_percent_of_their_mean_size": 32.6}, "r²SCAN+rVV10 against HSE06": {"on_each_member's_sign": {"agree": 3, "disagree": 0}, "on_each_pair's_order": {"agree": 3, "disagree": 0}, "mean_difference": -0.387, "mean_absolute_difference_as_percent_of_the_mean_size": 21.8, "mean_absolute_difference_in_changes_between_members_as_percent_of_their_mean_size": 47.4}, "RPBE against HSE06": {"on_each_member's_sign": {"agree": 3, "disagree": 0}, "on_each_pair's_order": {"agree": 2, "disagree": 0, "too_close_to_tell": 1}, "mean_difference": 0.427, "mean_absolute_difference_as_percent_of_the_mean_size": 24.0, "mean_absolute_difference_in_changes_between_members_as_percent_of_their_mean_size": 16.8}}}, {"quantity": "the reaction energy between the separated reactants and products, in eV", "methods_and_checks": ["Plane-wave PAW DFT, with waves that fade out about a cutoff of 510 eV and end at 561, the one k-point (¼, ¼, ¼) and 0.01 eV of Gaussian smearing. A learned potential proposed each route, and r²SCAN and HSE06 each relaxed its ends and its elastic band, unless a member's note says otherwise. The other hybrids are single points on HSE06's path, and the other functionals on r²SCAN's. Each member has its own lowest route, so the partner atoms can differ, as well as what the series changes. A route has a start and an end. Each is this route's own local minimum, with the reactants or the products side by side, and their lowest form can lie well under it. A site alone was relaxed once from the clean stack's structure, with no search for lower forms. Against 10 measured activation energies of H₂'s reaction with dangling bonds and of the H's loss, with zero-point terms, HSE06 was 0.35 eV off on average (16% of their size). That missed our marks, but beat predicting no change between like cases. The others' mean misses were: HISS 0.36 eV (17%), r²SCAN 0.39 eV (18%). At the Si and Ge of a channel, its barriers counted from H₂ in the gas were on average 0.33 eV too low (21%), and its energies to free an H atom 0.48 eV too high (18%). Some of the measured barriers count from H₂ dissolved in the oxide, which could move that first error by 0.1 eV (6%) either way. Those are all in Si, SiGe, SiC or SiO₂, and no other material's, passivant's or step's energy was checked."], "members": [{"member": "HF", "note": "In HSE06 and r²SCAN the H that is given off ends bonded to O226, and not as a free atom.", "HSE06": 0.51, "HISS": 0.32, "LC-ωPBE": 0.36, "r²SCAN": 0.38, "r²SCAN+rVV10": 0.28, "RPBE": 1.14}, {"member": "H₂", "note": "In HSE06 an atom over 5 Å away moves by over 0.4 Å between the ends, so the energies may include a change in the stack itself. In r²SCAN another route's start, with the reactants placed otherwise, lies 0.76 eV under this one's, so the barrier from there is that much higher. In r²SCAN another route's end, with the products placed otherwise, lies 0.32 eV under this one's, so the barrier from there is that much higher.", "HSE06": 1.1, "HISS": 0.98, "LC-ωPBE": 0.99, "r²SCAN": 1.21, "r²SCAN+rVV10": 1.19, "RPBE": 1.46}], "agreement": {"margin": 0.05, "all methods": {"on_each_member's_sign": {"agree": 2, "disagree": 0}, "on_each_pair's_order": {"agree": 1, "disagree": 0}}, "HISS against HSE06": {"on_each_member's_sign": {"agree": 2, "disagree": 0}, "on_each_pair's_order": {"agree": 1, "disagree": 0}, "mean_difference": -0.155, "mean_absolute_difference_as_percent_of_the_mean_size": 19.3, "mean_absolute_difference_in_changes_between_members_as_percent_of_their_mean_size": 11.9}, "LC-ωPBE against HSE06": {"on_each_member's_sign": {"agree": 2, "disagree": 0}, "on_each_pair's_order": {"agree": 1, "disagree": 0}, "mean_difference": -0.13, "mean_absolute_difference_as_percent_of_the_mean_size": 16.1, "mean_absolute_difference_in_changes_between_members_as_percent_of_their_mean_size": 6.8}, "r²SCAN against HSE06": {"on_each_member's_sign": {"agree": 2, "disagree": 0}, "on_each_pair's_order": {"agree": 1, "disagree": 0}, "mean_difference": -0.01, "mean_absolute_difference_as_percent_of_the_mean_size": 14.9, "mean_absolute_difference_in_changes_between_members_as_percent_of_their_mean_size": 40.7}, "r²SCAN+rVV10 against HSE06": {"on_each_member's_sign": {"agree": 2, "disagree": 0}, "on_each_pair's_order": {"agree": 1, "disagree": 0}, "mean_difference": -0.07, "mean_absolute_difference_as_percent_of_the_mean_size": 19.9, "mean_absolute_difference_in_changes_between_members_as_percent_of_their_mean_size": 54.2}, "RPBE against HSE06": {"on_each_member's_sign": {"agree": 2, "disagree": 0}, "on_each_pair's_order": {"agree": 1, "disagree": 0}, "mean_difference": 0.495, "mean_absolute_difference_as_percent_of_the_mean_size": 61.5, "mean_absolute_difference_in_changes_between_members_as_percent_of_their_mean_size": 45.8}}}, {"quantity": "the reverse barrier, in eV", "methods_and_checks": ["Plane-wave PAW DFT, with waves that fade out about a cutoff of 510 eV and end at 561, the one k-point (¼, ¼, ¼) and 0.01 eV of Gaussian smearing. A learned potential proposed each route, and r²SCAN and HSE06 each relaxed its ends and its elastic band, unless a member's note says otherwise. The other hybrids are single points on HSE06's path, and the other functionals on r²SCAN's. Each member has its own lowest route, so the partner atoms can differ, as well as what the series changes. A route has a start and an end. Each is this route's own local minimum, with the reactants or the products side by side, and their lowest form can lie well under it. A site alone was relaxed once from the clean stack's structure, with no search for lower forms. Against 10 measured activation energies of H₂'s reaction with dangling bonds and of the H's loss, with zero-point terms, HSE06 was 0.35 eV off on average (16% of their size). That missed our marks, but beat predicting no change between like cases. The others' mean misses were: HISS 0.36 eV (17%), r²SCAN 0.39 eV (18%). At the Si and Ge of a channel, its barriers counted from H₂ in the gas were on average 0.33 eV too low (21%), and its energies to free an H atom 0.48 eV too high (18%). Some of the measured barriers count from H₂ dissolved in the oxide, which could move that first error by 0.1 eV (6%) either way. Those are all in Si, SiGe, SiC or SiO₂, and no other material's, passivant's or step's energy was checked."], "members": [{"member": "H₂", "note": "In HSE06 an atom over 5 Å away moves by over 0.4 Å between the ends, so the energies may include a change in the stack itself. In r²SCAN another route's start, with the reactants placed otherwise, lies 0.76 eV under this one's, so the barrier from there is that much higher. In r²SCAN another route's end, with the products placed otherwise, lies 0.32 eV under this one's, so the barrier from there is that much higher.", "HSE06": 0.04, "HISS": 0.11, "LC-ωPBE": 0.12, "r²SCAN": 0.04, "r²SCAN+rVV10": 0.04, "RPBE": 0.0}, {"member": "H₂O", "note": "In HSE06 and r²SCAN the step between the relaxed ends differs from its name, as Si160–O271 also forms. In HSE06 and r²SCAN the top still has the end's bonds unstretched. They change between other images, where a top of their own wasn't climbed, and could be higher. In r²SCAN the path passes a well of at least 0.58 eV, so it is more than one step, and only one of its tops was climbed. In r²SCAN another route's end, with the products placed otherwise, lies 0.68 eV under this one's, so the barrier from there is that much higher.", "HSE06": 0.71, "HISS": 0.95, "LC-ωPBE": 1.01, "r²SCAN": 0.65, "r²SCAN+rVV10": 0.64, "RPBE": 0.4}], "agreement": {"margin": 0.05, "all methods": {"on_each_member's_sign": {"agree": 1, "disagree": 0, "too_close_to_tell": 1}, "on_each_pair's_order": {"agree": 1, "disagree": 0}}, "HISS against HSE06": {"on_each_member's_sign": {"agree": 1, "disagree": 0, "too_close_to_tell": 1}, "on_each_pair's_order": {"agree": 1, "disagree": 0}, "mean_difference": 0.155, "mean_absolute_difference_as_percent_of_the_mean_size": 41.3, "mean_absolute_difference_in_changes_between_members_as_percent_of_their_mean_size": 25.4}, "LC-ωPBE against HSE06": {"on_each_member's_sign": {"agree": 1, "disagree": 0, "too_close_to_tell": 1}, "on_each_pair's_order": {"agree": 1, "disagree": 0}, "mean_difference": 0.19, "mean_absolute_difference_as_percent_of_the_mean_size": 50.7, "mean_absolute_difference_in_changes_between_members_as_percent_of_their_mean_size": 32.8}, "r²SCAN against HSE06": {"on_each_member's_sign": {"agree": 1, "disagree": 0, "too_close_to_tell": 1}, "on_each_pair's_order": {"agree": 1, "disagree": 0}, "mean_difference": -0.03, "mean_absolute_difference_as_percent_of_the_mean_size": 8.0, "mean_absolute_difference_in_changes_between_members_as_percent_of_their_mean_size": 9.0}, "r²SCAN+rVV10 against HSE06": {"on_each_member's_sign": {"agree": 1, "disagree": 0, "too_close_to_tell": 1}, "on_each_pair's_order": {"agree": 1, "disagree": 0}, "mean_difference": -0.035, "mean_absolute_difference_as_percent_of_the_mean_size": 9.3, "mean_absolute_difference_in_changes_between_members_as_percent_of_their_mean_size": 10.4}, "RPBE against HSE06": {"on_each_member's_sign": {"agree": 1, "disagree": 0, "too_close_to_tell": 1}, "on_each_pair's_order": {"agree": 1, "disagree": 0}, "mean_difference": -0.175, "mean_absolute_difference_as_percent_of_the_mean_size": 46.7, "mean_absolute_difference_in_changes_between_members_as_percent_of_their_mean_size": 40.3}}}, {"quantity": "the reaction energy, in eV", "methods_and_checks": ["Plane-wave PAW DFT, with waves that fade out about a cutoff of 510 eV and end at 561, the one k-point (¼, ¼, ¼) and 0.01 eV of Gaussian smearing. A learned potential proposed each route, and r²SCAN and HSE06 each relaxed its ends and its elastic band, unless a member's note says otherwise. The other hybrids are single points on HSE06's path, and the other functionals on r²SCAN's. Each member has its own lowest route, so the partner atoms can differ, as well as what the series changes. A route has a start and an end. Each is this route's own local minimum, with the reactants or the products side by side, and their lowest form can lie well under it. A site alone was relaxed once from the clean stack's structure, with no search for lower forms. Against 10 measured activation energies of H₂'s reaction with dangling bonds and of the H's loss, with zero-point terms, HSE06 was 0.35 eV off on average (16% of their size). That missed our marks, but beat predicting no change between like cases. The others' mean misses were: HISS 0.36 eV (17%), r²SCAN 0.39 eV (18%). At the Si and Ge of a channel, its barriers counted from H₂ in the gas were on average 0.33 eV too low (21%), and its energies to free an H atom 0.48 eV too high (18%). Some of the measured barriers count from H₂ dissolved in the oxide, which could move that first error by 0.1 eV (6%) either way. Those are all in Si, SiGe, SiC or SiO₂, and no other material's, passivant's or step's energy was checked."], "members": [{"member": "H₂", "note": "In HSE06 an atom over 5 Å away moves by over 0.4 Å between the ends, so the energies may include a change in the stack itself. In r²SCAN another route's start, with the reactants placed otherwise, lies 0.76 eV under this one's, so the barrier from there is that much higher. In r²SCAN another route's end, with the products placed otherwise, lies 0.32 eV under this one's, so the barrier from there is that much higher.", "HSE06": 0.65, "HISS": 0.57, "LC-ωPBE": 0.58, "r²SCAN": 0.67, "r²SCAN+rVV10": 0.68, "RPBE": 0.87}, {"member": "H₂O", "note": "In HSE06 and r²SCAN the step between the relaxed ends differs from its name, as Si160–O271 also forms. In HSE06 and r²SCAN the top still has the end's bonds unstretched. They change between other images, where a top of their own wasn't climbed, and could be higher. In r²SCAN the path passes a well of at least 0.58 eV, so it is more than one step, and only one of its tops was climbed. In r²SCAN another route's end, with the products placed otherwise, lies 0.68 eV under this one's, so the barrier from there is that much higher.", "HSE06": 1.74, "HISS": 1.64, "LC-ωPBE": 1.58, "r²SCAN": 1.7, "r²SCAN+rVV10": 1.69, "RPBE": 2.17}], "agreement": {"margin": 0.05, "all methods": {"on_each_member's_sign": {"agree": 2, "disagree": 0}, "on_each_pair's_order": {"agree": 1, "disagree": 0}}, "HISS against HSE06": {"on_each_member's_sign": {"agree": 2, "disagree": 0}, "on_each_pair's_order": {"agree": 1, "disagree": 0}, "mean_difference": -0.09, "mean_absolute_difference_as_percent_of_the_mean_size": 7.5, "mean_absolute_difference_in_changes_between_members_as_percent_of_their_mean_size": 1.8}, "LC-ωPBE against HSE06": {"on_each_member's_sign": {"agree": 2, "disagree": 0}, "on_each_pair's_order": {"agree": 1, "disagree": 0}, "mean_difference": -0.115, "mean_absolute_difference_as_percent_of_the_mean_size": 9.6, "mean_absolute_difference_in_changes_between_members_as_percent_of_their_mean_size": 8.3}, "r²SCAN against HSE06": {"on_each_member's_sign": {"agree": 2, "disagree": 0}, "on_each_pair's_order": {"agree": 1, "disagree": 0}, "mean_difference": -0.01, "mean_absolute_difference_as_percent_of_the_mean_size": 2.5, "mean_absolute_difference_in_changes_between_members_as_percent_of_their_mean_size": 5.5}, "r²SCAN+rVV10 against HSE06": {"on_each_member's_sign": {"agree": 2, "disagree": 0}, "on_each_pair's_order": {"agree": 1, "disagree": 0}, "mean_difference": -0.01, "mean_absolute_difference_as_percent_of_the_mean_size": 3.3, "mean_absolute_difference_in_changes_between_members_as_percent_of_their_mean_size": 7.3}, "RPBE against HSE06": {"on_each_member's_sign": {"agree": 2, "disagree": 0}, "on_each_pair's_order": {"agree": 1, "disagree": 0}, "mean_difference": 0.325, "mean_absolute_difference_as_percent_of_the_mean_size": 27.2, "mean_absolute_difference_in_changes_between_members_as_percent_of_their_mean_size": 19.3}}}]}